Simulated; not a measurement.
{"material": "amorphous Al₇₀B₂₅Zr₅ oxide", "nominal_atomic_percent": {"Al": 27.72, "B": 9.9, "O": 60.4, "Zr": 1.98}, "how_its_cells_were_made": "The learned potential PET-MAD-S 1.6 cooled 6 melts of about 101 atoms (starting temperature 3200 to 3600 K) at 89 to 99 K/ps, with its pressure corrected to DFT's, to 45% of their starting temperature, and then to 300 K in a few ps. VASP, in r²SCAN+rVV10 without spin, then relaxed each glass's atoms and volume at 0 K. Springs kept the hot anions from pairing. So fast a quench leaves more disorder than a real glass has, and the composition may really crystallise or unmix.", "cell": "Number 6 of 6. One cell's values scatter about the glass's.", "atoms_in_the_cell": {"Al": 28, "B": 10, "O": 61, "Zr": 2}, "structure": {"method": "A learned potential's quench, last relaxed in r²SCAN+rVV10 by our DFT code.", "cubic_cell_side_angstrom": 10.221, "positions_angstrom": {"Al": [[0.96, 4.02, 1.25], [9.34, 4.45, 9.04], [9.91, 9.08, 1.91], [8.07, 3.24, 1.34], [1.96, 0.64, 6.48], [6.13, 3.1, 3.85], [6.69, 3.08, 8.24], [10.01, 2.75, 5.28], [6.38, 5.68, 3.03], [4.51, 0.24, 2.08], [7.5, 4.75, 6.21], [8.44, 7.5, 9.71], [4.44, 7.63, 2.23], [8.61, 1.09, 3.11], [0.48, 9.6, 9.15], [8.17, 0.24, 8.48], [1.96, 9.86, 3.28], [9.05, 6.2, 2.38], [5.51, 8.96, 9.81], [9.71, 5.97, 5.61], [2.96, 8.52, 8.6], [3.93, 4.94, 1.87], [7.25, 8.1, 6.2], [0.77, 6.57, 0.08], [3.89, 1.32, 8.57], [7.52, 0.94, 6.0], [1.48, 6.73, 3.18], [5.26, 6.26, 9.83]], "B": [[5.13, 0.78, 4.74], [2.33, 1.49, 0.83], [7.67, 8.5, 3.46], [0.09, 2.07, 7.9], [6.36, 1.41, 0.15], [5.14, 6.32, 7.05], [1.9, 7.09, 6.17], [0.14, 1.15, 1.44], [2.19, 3.53, 3.82], [2.9, 4.7, 9.41]], "O": [[3.24, 1.72, 6.96], [9.31, 7.6, 1.08], [4.31, 9.84, 8.76], [1.79, 9.88, 7.97], [6.11, 3.72, 6.59], [2.27, 7.03, 4.82], [0.75, 6.59, 6.62], [2.85, 7.76, 6.93], [8.8, 1.47, 4.86], [4.38, 5.78, 6.08], [3.62, 8.98, 3.22], [0.33, 10.15, 0.62], [1.06, 8.39, 2.73], [4.71, 1.22, 3.53], [6.8, 0.22, 9.7], [5.31, 1.36, 0.95], [2.76, 0.59, 1.79], [4.83, 9.92, 5.47], [9.24, 4.25, 5.79], [6.93, 4.66, 4.48], [7.36, 2.38, 2.82], [5.18, 4.19, 2.83], [2.45, 3.95, 2.45], [3.1, 3.57, 4.82], [4.0, 4.79, 0.04], [1.97, 10.07, 4.99], [3.02, 6.48, 2.25], [7.71, 9.63, 6.92], [0.86, 3.18, 3.98], [7.18, 8.91, 4.63], [5.41, 6.24, 1.43], [0.27, 0.55, 2.83], [8.11, 6.54, 6.19], [1.68, 4.96, 10.05], [9.84, 1.0, 8.63], [5.22, 9.0, 1.35], [7.07, 2.61, 10.13], [5.23, 7.02, 3.77], [8.31, 9.51, 2.71], [10.04, 6.31, 3.94], [9.53, 3.9, 0.5], [6.14, 1.67, 5.17], [7.85, 4.44, 8.15], [0.54, 1.76, 6.58], [9.04, 1.63, 1.44], [7.67, 7.2, 3.06], [9.05, 8.94, 8.96], [5.44, 5.67, 8.19], [9.56, 6.19, 9.27], [7.66, 1.74, 7.55], [0.17, 3.33, 8.25], [1.46, 8.04, 9.61], [4.15, 7.6, 9.59], [6.71, 7.56, 9.65], [2.9, 4.49, 8.1], [2.81, 1.75, 9.87], [7.83, 4.96, 1.99], [5.64, 7.61, 6.72], [1.13, 2.17, 1.16], [5.02, 2.61, 8.46], [0.55, 5.78, 1.76]], "Zr": [[4.08, 3.72, 6.7], [4.15, 8.03, 5.12]]}}, "density": {"method": "The volume that VASP's r²SCAN+rVV10 gave after the learned potential's quench.", "known_error": "It was 4% from the measured density (root mean square) in 45 oxide glasses and dense films.", "g_per_cm3": 3.14}, "thermal_conductivity": {"method": "Calculated by the harmonic theory of Allen and Feldman, in r²SCAN+rVV10 without spin, by our plane-wave PAW DFT code. That relaxed the cell's atoms again at its volume, to 0.003 eV/Å, and found its force constants by perturbation theory, at 500 eV and Γ. They were interpolated to 4×4×4 wavevectors, with the long-ranged forces of the Born charges. A mode's diffusivity sums its couplings to the others by the heat flux, and we gave that sum's delta function a Gaussian's standard deviation of 1.6 meV, which is four spacings of the lower half of the modes. The modes have Bose–Einstein statistics, and the structure is frozen at every temperature. Anharmonicity, the long free paths of sound waves, any electrons' heat and a film's interfaces are left out.", "known_error": "It usually reads low, and it failed its check on films. For about 55 bulk oxide glasses at room temperature, it gave a median 0.8 of the measured value, and 0.65 to 1.1 for eight in ten. About a quarter of those were measured as diffusivities, which we multiplied by our own heat capacities. For 19 oxide and nitride films the median was 0.8 too, but that range was 0.5 to 1.6, and it predicted the changes between one laboratory's films no better than assuming none. In–Zn and In–Ga–Zn oxides read 0.45 to 0.75, and no oxide of Hf or Zr could be checked. Other temperatures are nearly unchecked, and the cold values can be much lower still, as Si₃N₄'s was at 100 K.", "at_300_k_w_per_m_k": 1.22, "along_x_y_and_z_at_300_k_w_per_m_k": [1.24, 1.23, 1.18], "by_temperature_w_per_m_k": {"100 K": 0.479, "150 K": 0.748, "200 K": 0.954, "250 K": 1.11, "300 K": 1.22, "400 K": 1.36, "500 K": 1.45, "600 K": 1.5}}, "dielectric_response": {"method": "Perturbation theory in r²SCAN+rVV10 by our DFT code, on a shifted 2×2×2 mesh, with the ions' part from the harmonic modes at Γ. One soft mode can dominate that part in a cell.", "known_error": "These weren't themselves checked against measurements. In 356 oxide cells both constants were a median 2% above those of a method in VASP, whose static constant erred by about 25% against measured oxides. That one was 1.6 to 1.8 times too high for five of nine films with much La or Zr, and only 0.4 to 0.6 of the four highest measured constants, those of Nb₂O₅, SrTa₂O₆, LaLuO₃ and a bismuth borate.", "electronic_dielectric_constant": 2.84, "static_dielectric_constant": 7.8, "mean_born_charges_e": {"Al": 2.83, "B": 2.2, "O": -1.81, "Zr": 4.65}}, "run_times": ["r²SCAN+rVV10 relaxation, perturbation theory with a field and Allen–Feldman sums in our DFT code (101 atoms): 358 s on 16 vCPUs (AMD EPYC)."]}